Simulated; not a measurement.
{"series": "Loss of a proton from Ag(I) with 1 × L, at a net charge of −1", "what_changes": "the ligand L", "about": "These values are gathered from the members' own records, and the series may have further members that aren't given here. A pair of members is compared in the methods that have both. The methods disagree on it if two put it in opposite orders, each by more than any stated margin, and it's otherwise too close to tell if one is within that margin. Signs are counted likewise. A percentage is null where the mean size is within the margin. Agreement between methods doesn't show that they're right.", "quantities": [{"quantity": "pKa, with 12 outer waters", "methods_and_checks": ["Single points in def2-TZVPD and SMD water, with any CCSD(T) in a local approximation (DLPNO) and near its basis limit, on B3LYP-D4's structures and vibrations of the lowest forms that a learned potential proposed, at 25 °C. Any CCSD(T) has ωB97M-V's outer waters. All methods share their arrangements, which scatter by about 6 kJ/mol a solute, so small differences between members may be chance. Against 183 pKa values of complexes and oxoacids that were measured, or follow from measured constants, ωB97M-V's values with 12 outer waters were 1.6 powers of ten off on average (26% of their mean size), with a mean error of −0.3. The other methods' average misses were: PBE0-D3(BJ) 2.2, r²SCAN-D4 2.6, CCSD(T) 2.1 (on 81). Between like-charged cases that differ only in the ion or the ligand, the 1548 changes were off by 55% of their measured mean size, and 90% of the 1221 of a power of ten or more had the right sign. Within one oxidation state, the 563 changes were off by 80% of their measured mean size, and 85% of the 362 of a power of ten or more had the right sign. The check of ωB97M-V, whose marks were 2 powers of ten, 50% and 85%, was missed. "], "members": [{"member": "malonate", "note": "[Ag(C₃H₂O₄)(H₂O)]⁻ ⇌ [Ag(C₃H₂O₄)(OH)]²⁻ + H⁺.", "ωB97M-V": 11.3, "PBE0-D3(BJ)": 11.2, "r²SCAN-D4": 9.2}, {"member": "oxalate", "note": "[Ag(C₂O₄)(H₂O)₂]⁻ ⇌ [Ag(C₂O₄)(OH)]²⁻ + H₂O + H⁺.", "ωB97M-V": 11.0, "PBE0-D3(BJ)": 8.0, "r²SCAN-D4": 6.9, "CCSD(T)": 9.4}, {"member": "sulfate", "note": "[Ag(SO₄)(H₂O)₃]⁻ ⇌ [Ag(SO₄)(OH)]²⁻ + 2 H₂O + H⁺. Its record lists a doubt.", "ωB97M-V": 9.6, "PBE0-D3(BJ)": 8.0, "r²SCAN-D4": 5.7, "CCSD(T)": 7.6}], "agreement": {"margin": 0.5, "all methods": {"on_each_member's_sign": {"agree": 3, "disagree": 0}, "on_each_pair's_order": {"agree": 1, "disagree": 0, "too_close_to_tell": 2}}, "PBE0-D3(BJ) against ωB97M-V": {"on_each_member's_sign": {"agree": 3, "disagree": 0}, "on_each_pair's_order": {"agree": 1, "disagree": 0, "too_close_to_tell": 2}, "mean_difference": -1.57, "mean_absolute_difference_as_percent_of_the_mean_size": 14.7, "mean_absolute_difference_in_changes_between_members_as_percent_of_their_mean_size": 170.6}, "r²SCAN-D4 against ωB97M-V": {"on_each_member's_sign": {"agree": 3, "disagree": 0}, "on_each_pair's_order": {"agree": 2, "disagree": 0, "too_close_to_tell": 1}, "mean_difference": -3.37, "mean_absolute_difference_as_percent_of_the_mean_size": 31.7, "mean_absolute_difference_in_changes_between_members_as_percent_of_their_mean_size": 117.6}, "CCSD(T) against ωB97M-V": {"on_each_member's_sign": {"agree": 2, "disagree": 0}, "on_each_pair's_order": {"agree": 1, "disagree": 0}, "mean_difference": -1.8, "mean_absolute_difference_as_percent_of_the_mean_size": 17.5, "mean_absolute_difference_in_changes_between_members_as_percent_of_their_mean_size": 28.6}}}, {"quantity": "pKa, with no outer waters", "methods_and_checks": ["Single points in def2-TZVPD and SMD water, with any CCSD(T) in a local approximation (DLPNO) and near its basis limit, on B3LYP-D4's structures and vibrations of the lowest forms that a learned potential proposed, at 25 °C. Each species' form was chosen by ωB97M-V, allowing for outer waters, and so needn't be its lowest without them, or in another method. Against 184 pKa values of complexes and oxoacids that were measured, or follow from measured constants, ωB97M-V's values with no outer waters were 3.7 powers of ten off on average (61% of their mean size), with a mean error of −1.6. The other methods' average misses were: PBE0-D3(BJ) 3.7, r²SCAN-D4 3.6, LC-ωPBE-D3(BJ) 3.8, CCSD(T) 4.3 (on 98). Between like-charged cases that differ only in the ion or the ligand, the 1583 changes were off by 91% of their measured mean size, and 87% of the 1256 of a power of ten or more had the right sign. Within one oxidation state, the 564 changes were off by 118% of their measured mean size, and 85% of the 363 of a power of ten or more had the right sign. The check of ωB97M-V, whose marks were 2 powers of ten, 50% and 85%, was missed. "], "members": [{"member": "malonate", "note": "[Ag(C₃H₂O₄)(H₂O)₂]⁻ ⇌ [Ag(C₃H₂O₄)(OH)]²⁻ + H₂O + H⁺.", "ωB97M-V": 11.3, "PBE0-D3(BJ)": 12.5, "r²SCAN-D4": 11.0, "LC-ωPBE-D3(BJ)": 13.0, "CCSD(T)": 11.3}, {"member": "oxalate", "note": "[Ag(C₂O₄)(H₂O)₂]⁻ ⇌ [Ag(C₂O₄)(OH)]²⁻ + H₂O + H⁺.", "ωB97M-V": 11.8, "PBE0-D3(BJ)": 12.3, "r²SCAN-D4": 10.5, "LC-ωPBE-D3(BJ)": 13.6, "CCSD(T)": 11.9}, {"member": "sulfate", "note": "[Ag(SO₄)(H₂O)₃]⁻ ⇌ [Ag(SO₄)(OH)]²⁻ + 2 H₂O + H⁺. Its record lists a doubt.", "ωB97M-V": 11.0, "PBE0-D3(BJ)": 12.6, "r²SCAN-D4": 11.1, "LC-ωPBE-D3(BJ)": 12.3, "CCSD(T)": 10.6}], "agreement": {"margin": 0.5, "all methods": {"on_each_member's_sign": {"agree": 3, "disagree": 0}, "on_each_pair's_order": {"agree": 0, "disagree": 1, "too_close_to_tell": 2}}, "PBE0-D3(BJ) against ωB97M-V": {"on_each_member's_sign": {"agree": 3, "disagree": 0}, "on_each_pair's_order": {"agree": 0, "disagree": 0, "too_close_to_tell": 3}, "mean_difference": 1.1, "mean_absolute_difference_as_percent_of_the_mean_size": 9.7, "mean_absolute_difference_in_changes_between_members_as_percent_of_their_mean_size": 137.5}, "r²SCAN-D4 against ωB97M-V": {"on_each_member's_sign": {"agree": 3, "disagree": 0}, "on_each_pair's_order": {"agree": 0, "disagree": 1, "too_close_to_tell": 2}, "mean_difference": -0.5, "mean_absolute_difference_as_percent_of_the_mean_size": 5.0, "mean_absolute_difference_in_changes_between_members_as_percent_of_their_mean_size": 175.0}, "LC-ωPBE-D3(BJ) against ωB97M-V": {"on_each_member's_sign": {"agree": 3, "disagree": 0}, "on_each_pair's_order": {"agree": 1, "disagree": 0, "too_close_to_tell": 2}, "mean_difference": 1.6, "mean_absolute_difference_as_percent_of_the_mean_size": 14.1, "mean_absolute_difference_in_changes_between_members_as_percent_of_their_mean_size": 62.5}, "CCSD(T) against ωB97M-V": {"on_each_member's_sign": {"agree": 3, "disagree": 0}, "on_each_pair's_order": {"agree": 1, "disagree": 0, "too_close_to_tell": 2}, "mean_difference": -0.1, "mean_absolute_difference_as_percent_of_the_mean_size": 1.5, "mean_absolute_difference_in_changes_between_members_as_percent_of_their_mean_size": 62.5}}}]}